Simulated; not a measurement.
{"step": "MoO(OH)Cl2* → MoO2Cl2* + H*", "face": "tetragonal MoSi₂(112)", "about": "Part of a network of reactions for the thermal atomic layer deposition of MoSi2 on itself. The slab was cut from the crystal at rev-vdW-DF2's lattice (a = 3.215, c = 7.867 Å), and is 8.3 Å thick, with its lowest 57% of atoms held and Si outermost. In rev-vdW-DF2 it had the lowest surface energy of 19 endings of 9 low-index faces that aren't polar, each in its smallest cell, at chemical potentials midway between those of the film's equilibria with its two neighbouring solids. In rev-vdW-DF2's tests of this slab with Cl, CO and an adatom, a finer k-mesh than the energies' moved an energy of adsorption by up to 0.02 eV (1.8%), a wider cell (where the site was the same) by 0.03 eV (2.3%), and more held layers by 0.09 eV (7.4%), where the percentages are of those energies' mean size. Its outer atoms shift off their symmetric places, in patterns that lie within 0.02 eV a cell of one another. The film is taken to be this form of the crystal, though it may grow in another, or be amorphous.", "method": "Plane-wave PAW DFT in our DFT code. rev-vdW-DF2 made the structures and vibrations, from starts that learned potentials proposed, and r²SCAN+rVV10, optB88-vdW and RPBE are single points on those structures. optB88-vdW is close kin to rev-vdW-DF2, so their agreement shows little, and RPBE has no dispersion, so it binds large fragments too weakly. A star marks what is adsorbed. Each fragment is alone in its cell on a clean face, where a film that grows is crowded and rough. Energies are electronic, with no zero-point energy unless they say so. The slab is Mo24Si60, with its lowest 48 atoms held, in a cell of 1.24 nm² by 25 Å, with a dipole correction. Its k-mesh is 2×2 shifted for structures and 3×3 for energies, which are extrapolated from a Gaussian smearing of 0.2 eV. Each energy had a search for lower electronic states. rev-vdW-DF2's also tested for a magnet, and the other methods have spin only where it found one. Wavenumbers are with the slab held still, so by the reduced mass the stretch of a bond to one of its atoms is too low, by up to about half where that atom is much the lighter. Reactants and products are each at their lowest found, and apart, from runs that aren't among those timed here. For a metal complex that any cycle doses, a whole silane, H2, O2, O3 and N2O, that is only among the forms in which it lands from the gas. Atoms count as bonded within 1.22 times the sum of their covalent radii plus 0.1 Å, and hollows of different stacking aren't told apart.", "search": "The learned potential PET-MAD began 18 scans and 40 guesses with the bonds half made, and refined the lowest, which it also tried at 24 other places. Another learned potential climbed from 32 copies of the lowest tops. A second search began from a low pose of MoO(OH)Cl2* that DFT had relaxed. DFT tried 5 of the lowest paths, and a lower one may exist. Moves between sites and conformers are taken to be faster than the step. One calculator jumped between all these structures, which is the likely cause of any warning on its trajectory's energy.", "known_errors": ["Against 15 barriers of small molecules on Ru, Rh, Ir and NiAl, derived from measurements (three are those of functionals that match molecular beams, one of them RPBE), the mean absolute error was 0.41 eV (46% of the mean size) in rev-vdW-DF2, 0.50 (55%) in r²SCAN+rVV10, 0.35 (39%) in optB88-vdW and 0.16 (18%) in RPBE. On average rev-vdW-DF2 put the 7 from the gas 0.56 eV (77%) too low, the 5 splittings on the surface 0.29 eV (31%) too low and the 3 recombinations 0.28 eV (22%) too high. In rev-vdW-DF2, 29 differences between them of over 0.2 eV (0.87 on average) were 58% off, and 86% had the right sign. So rev-vdW-DF2 missed our pass mark (0.2 eV and 25%, with differences under 50% off and 85% right in sign). RPBE met it. Trends between faces are barely tested. No measured case had a halogen, a precursor or a large ligand, or was on Mo or a silicide.", "In all 26 whole reactions that were checked against tabulated enthalpies (of metal halides, carbonyls and RuO₄), all four methods put the way from the gaseous precursor to the film too far uphill, by a mean 1.6 to 1.9 eV a molecule (47% to 57% of the mean size). Their spread doesn't show this error, and how it's shared among the steps is unknown.", "A random 162 steps were searched again on PET-MAD alone, about three times as hard and from another seed. In rev-vdW-DF2 its top was over 0.1 eV lower (about 14% of a typical barrier) in 24, and that much higher in 11. Only 10 of the lower ones were converged saddles that lead to the products, and those were at most 0.5 eV lower.", "As a test of the program alone, VASP made r²SCAN+rVV10 single points on the same structures for 1099 steps of smaller fragments without spin. Its barriers differed from our DFT code's by a mean 0.004 eV (0.6% of their mean size), and by at most 0.03."], "outcome": "The top is a saddle that was converged on DFT's forces, with a negative curvature along its mode. DFT relaxations from its two sides gave the structures before and after it. Those could stop at 0.05 eV/Å, so either may be a shelf and no true minimum.", "top_above_the_reactants_eV": {"rev-vdW-DF2": 1.3, "r²SCAN+rVV10": 1.37, "optB88-vdW": 1.32, "RPBE": 1.37, "range": "0.07 eV, 5% of their mean size (0.07 eV without RPBE)"}, "reaction_energy_eV": {"rev-vdW-DF2": -0.23, "r²SCAN+rVV10": -0.04, "optB88-vdW": -0.35, "RPBE": -0.31, "range": "0.31 eV, 133% of their mean size (0.31 eV without RPBE)", "signs": "agree"}, "rates": {"about": "By transition-state theory, at kT/h over the highest in free energy of the top and the two sides, with no tunnelling, diffusion or count of equivalent paths. Where two fragments meet, a constant is per site, and is to be multiplied by both coverages. The adsorbate's atoms vibrate harmonically on a rigid slab, with imaginary modes and those under 50 cm⁻¹ raised to that, which understates the entropy of what is loosely bound.", "°C": [200, 300, 400], "forward": {"rev-vdW-DF2_zero_point_change_to_the_top_eV": -0.19, "rev-vdW-DF2_prefactor_over_the_top_at_300_°C_per_s": "9.8e+12", "log10_rate_constant_per_s": {"rev-vdW-DF2": [1.1, 3.2, 4.7], "r²SCAN+rVV10": [0.4, 2.6, 4.2], "optB88-vdW": [0.9, 3.0, 4.6], "RPBE": [0.3, 2.6, 4.2], "range": [0.8, 0.6, 0.5], "range_without_RPBE": [0.7, 0.6, 0.5]}}, "backward": {"rev-vdW-DF2_zero_point_change_to_the_top_eV": -0.09, "rev-vdW-DF2_prefactor_over_the_top_at_300_°C_per_s": "7.7e+12", "log10_rate_constant_per_s": {"rev-vdW-DF2": [-2.4, 0.3, 2.2], "r²SCAN+rVV10": [-1.1, 1.4, 3.1], "optB88-vdW": [-4.0, -1.0, 1.1], "RPBE": [-4.1, -1.1, 1.0], "range": [3.0, 2.5, 2.1], "range_without_RPBE": [2.9, 2.4, 2.0]}}}, "in_rev-vdW-DF2": {"apart": {"MoO(OH)Cl2*": "Mo to 2 Mo and 5 Si; Cl to 1 Si; O to 1 Si; O to 1 Mo and 1 Si", "MoO2Cl2*": "Mo to 1 Mo and 3 Si; O to 1 Si (×2)", "H*": "H to 1 Si"}, "along_the_path": {"before": {"eV_against_the_top_on_the_structures_mesh": -1.1, "parting_O4–H5_Å": 0.98, "bonded": "Mo to 2 Mo and 5 Si; Cl to 1 Si; O to 1 Si; O to 1 Mo and 1 Si"}, "top": {"eV_against_the_top_on_the_structures_mesh": 0.0, "parting_O4–H5_Å": 1.39, "bonded": "Mo to 2 Mo and 5 Si; Cl to 1 Si; O to 1 Si; H to 1 Si; O to 1 Mo and 1 Si"}, "after": {"eV_against_the_top_on_the_structures_mesh": -0.75, "parting_O4–H5_Å": 2.47, "bonded": "Mo to 2 Mo and 5 Si; Cl to 1 Si; O to 1 Si; H to 1 Mo and 1 Si; O to 1 Mo and 1 Si"}}, "at_the_top": {"bonds_to_the_slab_Å": {"Mo1–Si(s)": [2.49, 2.63, 2.66, 2.67, 2.8], "Mo1–Mo(s)": [3.1, 3.11], "Cl3–Si(s)": [2.17], "O4–Si(s)": [1.69], "H5–Si(s)": [1.88], "O6–Si(s)": [1.71], "O6–Mo(s)": [2.16]}, "own_bonds_Å": {"Mo1–Cl2": 2.43, "Mo1–Cl3": 2.75, "Mo1–O4": 2.18, "Mo1–O6": 2.12}, "bader_charge_e": -2.81, "bader_charges_e": {"Mo1": 1.02, "Cl2": -0.56, "Cl3": -0.67, "O4": -1.31, "H5": 0.06, "O6": -1.35}, "work_function_eV": {"clean": 4.58, "with_it": 5.28}, "d_band_centre_of_the_bonded_atoms_when_clean_eV": -0.28, "moment_of_the_cell_μB": 0.74, "largest_move_of_a_slab_atom_Å": 0.55, "wavenumbers_cm-1": "1379i 64 83 89 92 152 168 189 275 294 306 358 374 425 560 618 818 977", "structure_Å": "Mo1 0.00 0.00 0.71; Cl2 0.20 1.68 2.45; Cl3 0.68 -2.12 2.32; O4 -2.07 0.06 1.40; H5 -2.73 -0.91 0.65; O6 2.05 0.49 0.50; Si(s) -0.07 -0.06 -1.78; Mo(s) 2.34 -0.90 -1.12; Mo(s) -0.83 2.33 -1.18; Si(s) -1.56 -1.76 -0.55; Si(s) 1.51 1.83 -0.42; Si(s) 0.76 -2.49 0.18; Si(s) -2.52 1.08 0.13"}}, "run_times": ["a search for a fragment's poses with the learned potential PET-MAD (90 atoms): 960 s on 16 vCPUs (AMD EPYC).", "a search for a step's saddles with the learned potential PET-MAD, 3 runs (90 atoms): 1,022 to 1,506 s each on 16 vCPUs (AMD EPYC, Intel Xeon).", "rev-vdW-DF2 search for a saddle and its ends in our DFT code, with the learned potential PET-MAD choosing the steps, 3 runs (90 atoms): 1,148 to 2,177 s each on 16 vCPUs (AMD EPYC).", "rev-vdW-DF2 relaxation of a slab in our DFT code (84 atoms): 23 s on 16 vCPUs (AMD EPYC).", "rev-vdW-DF2 single point on a slab in our DFT code, with a search for lower electronic states, 3 runs (84 to 90 atoms): 16 to 282 s each on 16 vCPUs (AMD EPYC, Intel Xeon).", "r²SCAN+rVV10 single point on a slab in our DFT code, with a search for lower electronic states, 2 runs (84 to 90 atoms): 92 to 1,176 s each on 16 vCPUs (AMD EPYC, Intel Xeon).", "optB88-vdW single point on a slab in our DFT code, with a search for lower electronic states, 2 runs (84 to 90 atoms): 29 to 140 s each on 16 vCPUs (AMD EPYC).", "RPBE single point on a slab in our DFT code, with a search for lower electronic states, 2 runs (84 to 90 atoms): 41 to 131 s each on 16 vCPUs (AMD EPYC).", "searches for saddles and their ends with a learned potential, and not DFT (90 atoms): 18 s on one shared H100.", "rev-vdW-DF2 force constants of an adsorbate by finite differences in our DFT code (90 atoms): 2,380 s on 16 vCPUs (Intel Xeon)."]}